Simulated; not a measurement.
{"material": "amorphous ZrO₂", "defect": "Gd in place of Zr", "method": "These results are calculated by density functional theory, in the hybrid HSE06 unless a key names another functional. The film is modelled by 6 periodic cells, with no surface, which were chosen from 12 for a low energy and a wide gap. First the learned potential PET-MAD-S 1.6 quenched them from the melt at about 70 K/ps, with springs to keep hot anions from pairing. r²SCAN then aged each by keeping whichever of over 100 local disturbances lowered it, and r²SCAN+rVV10 relaxed it to zero stress. Plain r²SCAN then relaxed its atoms once more. Each site is a random Zr atom of a cell. The film only relaxes about the defect, and isn't melted or annealed with it, so an impurity that was there during growth may be bonded otherwise. Our plane-wave PAW DFT code relaxed each charge at fixed volume and spin, first in r²SCAN (500 eV) from distorted starts and from the neighbouring charges' structures, and then in HSE06 (450 eV) from the best of those, at Γ. Spin–orbit coupling and zero-point motion are left out. Charged cells have Kumagai and Oba's correction, and vertical levels that of Gake et al., both in our own code, with the film's dielectric constants from perturbation theory in r²SCAN, at Γ in one to three of its cells.", "known_error": "In our tests, mostly on vacancies, H and main-group guests in oxides and nitrides, a site's thermodynamic level in HSE06 moved by 0.05 eV in VASP at the same structures (root mean square), by 0.2 in a cell four times as large, and by 0.2 with 60% more starts, which moved a mean of six sites by 0.1. Most hardly moved, and a few by 1 eV or more. Those starts moved HSE06's vertical levels by 0.4 eV, and formation energies in both HSE06 and r²SCAN by 0.2, apart from two sites in Si₃N₄. Where we compared them, HSE06's gaps of such cells lay from about 1.5 eV under measured ones (SiO₂ and AlN) to about 1 over (Nb₂O₅), so whether a level near an edge is in a real film's gap isn't settled.", "check_against_measurements": "In HSE06, eleven vertical levels in amorphous oxides were 0.9 eV from measured absorption, photoemission and detrapping energies (root mean square), which misses our bar of 0.6, though an absorption also has the attraction that these leave out. The error in a change was 1.2 eV, against 2.1 for predicting none. HSE06's thermodynamic levels in two silicate glasses failed against redox potentials in melts: under 80% of pairs were in order, and changes were worse than predicting none. A melt compensates each charge and these cells don't, and the errors follow the defect's charge, by about 1 eV for each unit.", "warnings": ["Where a relaxed state has an unpaired hole on the film's anions, its spin was only tried parallel to the 4f shell's."], "definitions": "A level is the Fermi level at which two relaxed charges are equal in energy, whatever barrier lies between them. A vertical level keeps the atoms of its first charge, and has no attraction between electron and hole. Each method's edges are its own highest filled and lowest empty levels of the same cell with nothing added. They can be tail states, and they and the film's own traps can lie on the miscoordinated atoms that a fast quench leaves. U is the level at which a charge gains an electron less that at which it loses one. It is given only at sites where every carrier is on or beside the defect, and the spin on the Gd changes in both steps with no bond between anions made or broken, so its mean needn't be the difference of the mean levels. A carrier counts as spread if under about half of it lies in a sphere of 15 atoms' volume. So small a cell can't hold a shallow, hydrogen-like state. A state with no unpaired electron is spin-restricted. Each method has its own state of each charge, which is the lowest that it found, except that one with a spread carrier has to be 0.7 eV lower to count, and one with a carrier trapped elsewhere 0.5 eV. Charges that weren't tried can be lower, as the film itself can trap further carriers. A bond is any contact within 0.45 Å of the covalent radii's sum that no third atom bridges at over 80°. Formation energies have the Fermi level at the method's own valence edge, and exchange atoms with hcp Gd and ω-Zr. They leave out what the glass itself gained, where undoing the defect shows a gain. If the Gd held all the change, its formal valence would be the charge plus 4. An atom's spin or share is that in its Voronoi cell.", "charges_tried": ["0", "−1"], "site": "6 of 6", "place_angstrom": [2.94, 4.11, 0.49], "bonds_of_the_Zr_that_was_there_in_r2scan": "O at 2.03, O at 2.03, O at 2.09, O at 2.19, O at 2.20, O at 2.25, O at 2.62 Å", "the_host_cells_atoms_by_number_of_bonds_in_r2scan": {"O": {"2": 3, "3": 46, "4": 23}, "Zr": {"5": 1, "6": 15, "7": 19, "8": 1}}, "structure_before_relaxing_made_from_the_r2scan_host": {"lattice_angstrom": [[10.994, 0.081, 0.074], [0.081, 10.905, 0.126], [0.074, 0.126, 11.398]], "positions_angstrom": {"O1": [4.86, 6.27, 2.72], "O2": [1.33, 9.78, 9.16], "O3": [1.56, 4.63, 2.19], "O4": [8.63, 9.08, 5.44], "O5": [1.15, 8.59, 0.86], "O6": [3.17, 3.55, 7.18], "O7": [1.29, 1.63, 1.76], "O8": [3.25, 0.79, 4.55], "O9": [8.78, 1.88, 11.35], "O10": [1.94, 6.89, 8.3], "O11": [4.23, 0.2, 7.14], "O12": [4.74, 4.0, 4.58], "O13": [1.36, 8.25, 5.72], "O14": [10.68, 7.02, 3.38], "O15": [9.12, 9.49, 0.29], "O16": [6.85, 5.17, 5.95], "O17": [9.93, 2.84, 2.06], "O18": [4.96, 5.86, 8.53], "O19": [7.55, 9.6, 9.31], "O20": [2.74, 5.62, 5.71], "O21": [7.05, 10.8, 6.62], "O22": [7.15, 7.21, 10.56], "O23": [6.08, 8.7, 4.34], "O24": [2.41, 1.27, 8.63], "O25": [8.53, 10.79, 3.04], "O26": [8.61, 3.41, 7.22], "O27": [5.68, 0.13, 3.44], "O28": [7.58, 5.42, 1.07], "O29": [0.25, 1.06, 4.26], "O30": [7.29, 3.99, 10.38], "O31": [9.87, 10.48, 9.27], "O32": [3.7, 9.11, 5.3], "O33": [3.99, 8.4, 8.26], "O34": [10.1, 6.32, 1.08], "O35": [4.88, 6.81, 5.82], "O36": [9.74, 4.17, 11.08], "O37": [2.22, 6.03, 0.09], "O38": [5.79, 3.35, 7.77], "O39": [5.4, 1.76, 5.48], "O40": [8.26, 4.4, 3.23], "O41": [3.13, 10.69, 11.05], "O42": [10.56, 3.95, 4.82], "O43": [4.65, 7.76, 10.76], "O44": [3.84, 3.52, 2.21], "O45": [0.65, 4.57, 8.17], "O46": [1.56, 3.14, 10.99], "O47": [7.77, 1.54, 8.84], "O48": [0.28, 0.12, 0.01], "O49": [0.97, 2.34, 6.91], "O50": [8.19, 2.13, 5.07], "O51": [9.76, 0.25, 6.69], "O52": [10.43, 7.45, 10.1], "O53": [6.68, 10.76, 0.66], "O54": [9.17, 5.47, 8.89], "O55": [4.88, 5.27, 11.4], "O56": [10.93, 6.08, 6.26], "O57": [7.51, 7.74, 2.2], "O58": [3.2, 4.48, 9.71], "O59": [2.13, 3.36, 4.54], "O60": [9.99, 8.19, 7.39], "O61": [2.49, 6.91, 3.2], "O62": [8.65, 6.5, 4.8], "O63": [4.62, 2.54, 10.69], "O64": [10.85, 9.64, 4.29], "O65": [10.77, 2.22, 9.39], "O66": [2.59, 9.57, 2.97], "O67": [6.43, 2.47, 2.07], "O68": [5.2, 10.3, 9.78], "O69": [3.85, 0.82, 1.68], "O70": [1.78, 10.8, 6.7], "O71": [5.13, 8.7, 1.71], "O72": [6.96, 8.06, 7.41], "Zr73": [1.81, 3.17, 8.94], "Zr74": [4.86, 4.76, 6.45], "Zr75": [8.81, 6.31, 2.68], "Zr76": [0.59, 2.77, 3.28], "Zr77": [10.78, 2.15, 0.3], "Zr78": [8.27, 11.0, 10.63], "Zr79": [2.06, 10.68, 1.35], "Zr80": [8.59, 9.63, 7.56], "Zr81": [4.85, 0.69, 11.36], "Zr82": [5.99, 8.37, 9.26], "Zr83": [1.09, 4.3, 6.12], "Zr84": [8.92, 3.3, 9.26], "Zr85": [1.01, 6.73, 1.73], "Zr86": [5.31, 10.55, 5.5], "Zr87": [2.97, 1.64, 6.38], "Zr88": [1.74, 10.13, 4.79], "Zr89": [10.83, 6.56, 8.28], "Zr90": [9.38, 0.24, 4.6], "Zr91": [4.16, 8.17, 3.35], "Zr92": [8.58, 4.17, 5.24], "Zr93": [4.9, 2.08, 3.3], "Zr94": [6.91, 7.29, 5.61], "Zr95": [7.09, 1.93, 6.89], "Zr96": [8.93, 6.11, 10.81], "Zr97": [6.99, 9.75, 2.47], "Zr98": [0.28, 0.51, 7.99], "Zr99": [10.95, 9.33, 10.79], "Zr100": [10.35, 7.87, 5.25], "Zr101": [8.01, 3.36, 1.32], "Zr102": [3.33, 10.3, 8.94], "Zr103": [3.01, 7.53, 6.56], "Zr104": [3.26, 4.99, 3.58], "Zr105": [5.44, 4.09, 9.67], "Zr106": [3.37, 6.56, 9.74], "Zr107": [5.81, 6.78, 0.9], "Gd108": [2.94, 4.11, 0.49]}}, "gap_in_hse06_ev": 5.24, "gap_in_r2scan_ev": 4.07, "levels": [{"charges": "0/−1", "above_valence_edge_in_hse06_ev": 0.98, "below_conduction_edge_in_hse06_ev": 4.26, "above_valence_edge_in_r2scan_ev": 0.3, "notes_on_hse06": ["Here a carrier lies mainly on the film's atoms beyond the defect's first neighbours at charge 0, in a trap that the film has anyway or that the defect made."]}], "states_in_hse06": [{"charge": "0", "unpaired_electrons": 8, "carriers": "some trapped elsewhere in the film", "lowest_of_the_charges_tried_at_fermi_levels": "below 0.98 eV", "formation_energy_in_r2scan_ev": 2.44, "bonds_of_the_added_Gd": "O at 2.15, O at 2.17, O at 2.34, O at 2.37, O at 2.40, O at 2.46, O at 2.65, O at 2.80 Å", "atoms_with_most_spin": [{"atom": "Gd108", "spin": 6.97}, {"atom": "O50", "spin": 0.83, "from_the_added_atom_angstrom": 7.3, "bonds": "Zr at 2.17, Zr at 2.42, Zr at 2.45 Å"}, {"atom": "O26", "spin": 0.13, "from_the_added_atom_angstrom": 7.3, "bonds": "Zr at 2.12, Zr at 2.14, Zr at 2.15 Å"}], "other_minima": [{"uncorrected_energy_over_this_in_hse06_ev": 0.32, "unpaired_electrons": 8}, {"uncorrected_energy_over_this_in_hse06_ev": 0.37, "unpaired_electrons": 8}], "unpaired_electrons_tried_in_either_method": [8], "starts": {"HSE06": 3, "r²SCAN": 9}, "largest_force_ev_per_angstrom": 0.017, "relaxed_positions_of_atoms_that_moved_over_0.15_angstrom": {"O3": [1.54, 4.63, 2.42], "O4": [8.74, 9.19, 5.44], "O7": [1.39, 1.76, 1.62], "O12": [4.74, 4.0, 4.73], "O29": [0.43, 0.92, 4.14], "O30": [7.32, 4.16, 10.25], "O39": [5.67, 1.74, 5.36], "O40": [8.41, 4.49, 3.35], "O42": [10.6, 3.78, 4.8], "O44": [3.9, 3.49, 2.47], "O46": [1.32, 3.24, 10.84], "O50": [8.35, 2.19, 5.15], "O56": [10.49, 5.84, 6.24], "O59": [2.16, 3.24, 4.65], "O62": [8.53, 6.65, 4.76], "O63": [4.76, 2.46, 10.64], "O67": [6.55, 2.5, 2.21], "Zr90": [9.53, 0.12, 4.57], "Zr92": [8.78, 4.56, 5.38], "Zr101": [8.12, 3.38, 1.47], "Gd108": [2.95, 3.84, 0.57]}}, {"charge": "−1", "unpaired_electrons": 7, "carriers": "on or beside the defect", "lowest_of_the_charges_tried_at_fermi_levels": "above 0.98 eV", "formation_energy_in_r2scan_ev": 2.74, "correction_included_in_hse06_ev": 0.0, "bonds_of_the_added_Gd": "O at 2.16, O at 2.16, O at 2.33, O at 2.37, O at 2.40, O at 2.45, O at 2.65, O at 2.79 Å", "atoms_with_most_spin": [{"atom": "Gd108", "spin": 6.97}], "unpaired_electrons_tried_in_either_method": [7], "starts": {"HSE06": 1, "r²SCAN": 11}, "largest_force_ev_per_angstrom": 0.043, "relaxed_positions_of_atoms_that_moved_over_0.15_angstrom": {"O3": [1.52, 4.66, 2.38], "O4": [8.51, 8.85, 5.54], "O7": [1.37, 1.81, 1.64], "O25": [8.51, 10.7, 3.19], "O29": [0.33, 1.06, 4.1], "O44": [3.87, 3.47, 2.47], "O46": [1.32, 3.23, 10.83], "O63": [4.72, 2.43, 10.64], "O64": [10.8, 9.67, 4.49], "Zr90": [9.48, 0.42, 4.58], "Gd108": [2.94, 3.84, 0.55]}}]}